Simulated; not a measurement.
{"formula": "BaV10O17", "space_group": "C2/c", "property": "electric field gradients and quadrupole couplings", "method": {"name": "r²SCAN+U (U = 1 eV on V)", "program": "dft", "known_error": "In our tests on 74 crystals, none a known magnet or with a U, 83 quadrupole couplings lay typically 10% from the measured ones, but small ones can be far off, and in four salts with nearly degenerate d orbitals Fe's Mössbauer splittings were mostly 1.6 to 3 times too large."}, "notes": ["The gradients are for atoms at rest. Vzz is the tensor's principal value of largest size. A coupling is the size of eQVzz/h, for the isotope's tabulated quadrupole moment Q (Stone, IAEA, INDC(NDS)-0833, 2021). A site's number counts its element's sites in the structure's order.", "The gradients are those of the magnetic state, whose order, uneven filling of the orbitals or slight distortion can give a site a gradient or an asymmetry that the structure's symmetry forbids. Where it makes a site's atoms differ, the largest is given. An NQR line leaves out the hyperfine field of that order, which would split it.", "The remaining notes are on the crystal's structure and ground state.", "In our tests on oxides, the gap in r²SCAN with a U missed measured ones by 0.5 eV on average, and was about as often too wide as too narrow.", "r²SCAN+U can choose the wrong magnetic order, or give one to a crystal that really has none."], "caution": "Some of these results are doubtful; see the notes after them.", "structure": {"cell": {"a": 18.831, "b": 5.963, "c": 14.054, "beta": 129.77}, "sites": [["Ba", "4e", 0, 0.1212, 0.25], ["V", "8f", 0.0889, 0.3694, 0.1026], ["V", "8f", 0.0919, 0.3692, 0.9148], ["V", "8f", 0.093, 0.1234, 0.5926], ["V", "8f", 0.2283, 0.3784, 0.8805], ["V", "8f", 0.233, 0.1256, 0.3922], ["O", "4e", 0, 0.6287, 0.25], ["O", "8f", 0.0347, 0.1346, 0.9619], ["O", "8f", 0.0404, 0.3886, 0.4633], ["O", "8f", 0.1289, 0.1176, 0.2121], ["O", "8f", 0.1427, 0.3709, 0.7192], ["O", "8f", 0.1741, 0.137, 0.9194], ["O", "8f", 0.1739, 0.3904, 0.4184], ["O", "8f", 0.1943, 0.3674, 0.1025], ["O", "8f", 0.2019, 0.1283, 0.6076]], "relaxed_in": "r²SCAN+U (U = 1 eV on V)", "starting_structure": "a calculated one from the Materials Project"}, "values": {"sites": {"Ba": {"Vzz_1e21_V_per_m2": -6.9, "asymmetry": 0.21, "isotope": "137Ba", "quadrupole_coupling_size_MHz": 39.4, "highest_NQR_line_MHz": 19.8}, "V1": {"Vzz_1e21_V_per_m2": -7.95, "asymmetry": 0.12, "Vzz_axis": "towards a neighbouring O", "isotope": "51V", "quadrupole_coupling_size_MHz": 9.99, "highest_NQR_line_MHz": 2.14}, "V2": {"Vzz_1e21_V_per_m2": 5.21, "asymmetry": 0.32, "Vzz_axis": "at 90° to its shortest bond (to O)", "isotope": "51V", "quadrupole_coupling_size_MHz": 6.55, "highest_NQR_line_MHz": 1.39}, "V3": {"Vzz_1e21_V_per_m2": -7.49, "asymmetry": 0.62, "Vzz_axis": "towards a neighbouring O", "isotope": "51V", "quadrupole_coupling_size_MHz": 9.42, "highest_NQR_line_MHz": 1.94}, "V4": {"Vzz_1e21_V_per_m2": 6.78, "asymmetry": 0.29, "Vzz_axis": "towards a neighbouring O", "isotope": "51V", "quadrupole_coupling_size_MHz": 8.53, "highest_NQR_line_MHz": 1.81}, "V5": {"Vzz_1e21_V_per_m2": -7.85, "asymmetry": 0.18, "Vzz_axis": "towards a neighbouring O", "isotope": "51V", "quadrupole_coupling_size_MHz": 9.88, "highest_NQR_line_MHz": 2.11}, "O1": {"Vzz_1e21_V_per_m2": 2.34, "asymmetry": 0.4, "isotope": "17O", "quadrupole_coupling_size_MHz": 1.45, "highest_NQR_line_MHz": 0.421}, "O2": {"Vzz_1e21_V_per_m2": -1.78, "asymmetry": 0.62, "isotope": "17O", "quadrupole_coupling_size_MHz": 1.1, "highest_NQR_line_MHz": 0.31}, "O3": {"Vzz_1e21_V_per_m2": -1.81, "asymmetry": 0.78, "isotope": "17O", "quadrupole_coupling_size_MHz": 1.12, "highest_NQR_line_MHz": 0.307}, "O4": {"Vzz_1e21_V_per_m2": 1.08, "asymmetry": 0.44, "isotope": "17O", "quadrupole_coupling_size_MHz": 0.667, "highest_NQR_line_MHz": 0.193}, "O5": {"Vzz_1e21_V_per_m2": -0.68, "asymmetry": 0.81, "isotope": "17O", "quadrupole_coupling_size_MHz": 0.418, "highest_NQR_line_MHz": 0.114}, "O6": {"Vzz_1e21_V_per_m2": 1.88, "asymmetry": 0.41, "isotope": "17O", "quadrupole_coupling_size_MHz": 1.17, "highest_NQR_line_MHz": 0.339}, "O7": {"Vzz_1e21_V_per_m2": -0.91, "asymmetry": 0.71, "isotope": "17O", "quadrupole_coupling_size_MHz": 0.562, "highest_NQR_line_MHz": 0.156}, "O8": {"Vzz_1e21_V_per_m2": 2.47, "asymmetry": 0.38, "isotope": "17O", "quadrupole_coupling_size_MHz": 1.53, "highest_NQR_line_MHz": 0.447}, "O9": {"Vzz_1e21_V_per_m2": -1.39, "asymmetry": 0.8, "isotope": "17O", "quadrupole_coupling_size_MHz": 0.862, "highest_NQR_line_MHz": 0.236}}}, "ground_state": {"method": "r²SCAN+U", "program": "dft", "energy_above_hull_meV_per_atom": 0, "magnetic_order": "ferrimagnetic", "kind_of_order_is_decided_in_this_method": false}, "notes_on_the_results": {"notes": ["By Löwdin's projections, V1's d orbitals hold 3.30 electrons, and dxy + dx²−y² − (dxz + dyz)/2 − dz² is −0.60, with z along the axis of Vzz; V3's d orbitals hold 3.25 electrons, and dxy + dx²−y² − (dxz + dyz)/2 − dz² is −0.62, with z along the axis of Vzz; V5's d orbitals hold 3.28 electrons, and dxy + dx²−y² − (dxz + dyz)/2 − dz² is −0.61, with z along the axis of Vzz. These counts move charge from anions to cations, so they compare only between sites with like neighbours, and to about 0.03 electron. A positive imbalance makes Vzz more positive, but uneven p orbitals, which aren't counted, often outweigh it.", "Where the asymmetry is near 1, Vzz's sign and axis say little.", "The remaining notes are on the crystal's structure and ground state.", "The magnetic order is undecided, since the lowest states are too close to rank with confidence.", "The electrons with a U may settle in several states, and this is the lowest that a search found in this cell."]}, "run_times": {"this_property": ["r²SCAN+U single point with electric field gradients (56 atoms, 80 k-points, spin-polarised): 3.2 min on 16 vCPUs (AMD EPYC).", "r²SCAN+U single point (56 atoms, 80 k-points, spin-polarised): 4.3 min on 16 vCPUs (AMD EPYC).", "Together these used 2.0 vCPU-hours."]}}